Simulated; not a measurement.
{"formula": "Ru4H3BC12O12", "space_group": "Cm", "property": "electric field gradients and quadrupole couplings", "method": {"name": "r²SCAN+rVV10", "program": "dft", "known_error": "In our tests on 74 crystals, 83 quadrupole couplings of various elements lay typically 10% from the measured ones, and within 25% four times in five, though small ones can be far off."}, "notes": ["The gradients are for atoms at rest. Vzz is the tensor's principal value of largest size. A coupling is the size of eQVzz/h, for the isotope's tabulated quadrupole moment Q (Stone, IAEA, INDC(NDS)-0833, 2021). A site's number counts its element's sites in the structure's order.", "Our tests had no ²H. Where water or a CH₃, NH₃ or NH₄ group turns, a measured coupling is an average, and can be far smaller.", "The remaining notes are on the crystal's structure and ground state.", "In a crystal of molecules, the gap in r²SCAN+rVV10 was typically 35 to 45% narrower than by G₀W₀ in our tests."], "caution": "Some of these results are doubtful; see the notes after them.", "values": {"sites": {"Ru1": {"Vzz_1e21_V_per_m2": -4.13, "asymmetry": 0.89, "isotope": "101Ru", "quadrupole_coupling_size_MHz": 46.0, "highest_NQR_line_MHz": 12.4}, "Ru2": {"Vzz_1e21_V_per_m2": 4.37, "asymmetry": 0.64, "isotope": "101Ru", "quadrupole_coupling_size_MHz": 48.7, "highest_NQR_line_MHz": 13.7}, "Ru3": {"Vzz_1e21_V_per_m2": -7.62, "asymmetry": 0.37, "isotope": "101Ru", "quadrupole_coupling_size_MHz": 84.7, "highest_NQR_line_MHz": 24.8}, "H1": {"Vzz_1e21_V_per_m2": -0.93, "asymmetry": 0.26, "isotope": "2H", "quadrupole_coupling_size_MHz": 0.064, "highest_NQR_line_MHz": 0.052}, "H2": {"Vzz_1e21_V_per_m2": -0.64, "asymmetry": 0.87, "isotope": "2H", "quadrupole_coupling_size_MHz": 0.044, "highest_NQR_line_MHz": 0.043}, "H3": {"Vzz_1e21_V_per_m2": -0.93, "asymmetry": 0.27, "isotope": "2H", "quadrupole_coupling_size_MHz": 0.064, "highest_NQR_line_MHz": 0.053}, "B": {"Vzz_1e21_V_per_m2": -0.7, "asymmetry": 0.77, "Vzz_axis": "at 44° to the line to its nearest atom, an H", "isotope": "11B", "quadrupole_coupling_size_MHz": 0.682, "highest_NQR_line_MHz": 0.373}, "C1": {"Vzz_1e21_V_per_m2": -6.4, "asymmetry": 0.02}, "C2": {"Vzz_1e21_V_per_m2": -6.44, "asymmetry": 0.03}, "C3": {"Vzz_1e21_V_per_m2": -6.52, "asymmetry": 0.05}, "C4": {"Vzz_1e21_V_per_m2": -6.55, "asymmetry": 0.02}, "C5": {"Vzz_1e21_V_per_m2": -6.49, "asymmetry": 0.04}, "C6": {"Vzz_1e21_V_per_m2": -6.59, "asymmetry": 0.02}, "C7": {"Vzz_1e21_V_per_m2": -6.52, "asymmetry": 0.05}, "O1": {"Vzz_1e21_V_per_m2": -0.79, "asymmetry": 0.49, "isotope": "17O", "quadrupole_coupling_size_MHz": 0.49, "highest_NQR_line_MHz": 0.141}, "O2": {"Vzz_1e21_V_per_m2": -0.86, "asymmetry": 0.26, "isotope": "17O", "quadrupole_coupling_size_MHz": 0.529, "highest_NQR_line_MHz": 0.157}, "O3": {"Vzz_1e21_V_per_m2": -1.86, "asymmetry": 0.45, "isotope": "17O", "quadrupole_coupling_size_MHz": 1.15, "highest_NQR_line_MHz": 0.333}, "O4": {"Vzz_1e21_V_per_m2": -1.42, "asymmetry": 0.24, "isotope": "17O", "quadrupole_coupling_size_MHz": 0.877, "highest_NQR_line_MHz": 0.26}, "O5": {"Vzz_1e21_V_per_m2": -1.97, "asymmetry": 0.51, "isotope": "17O", "quadrupole_coupling_size_MHz": 1.22, "highest_NQR_line_MHz": 0.35}, "O6": {"Vzz_1e21_V_per_m2": -1.71, "asymmetry": 0.55, "isotope": "17O", "quadrupole_coupling_size_MHz": 1.06, "highest_NQR_line_MHz": 0.302}, "O7": {"Vzz_1e21_V_per_m2": -1.45, "asymmetry": 0.58, "isotope": "17O", "quadrupole_coupling_size_MHz": 0.897, "highest_NQR_line_MHz": 0.255}}}, "structure": {"cell": {"a": 10.231, "b": 15.39, "c": 6.317, "beta": 112.22}, "sites": [["Ru", "2a", 0, 0, 0], ["Ru", "2a", 0.4412, 0, 0.2861], ["Ru", "4b", 0.2176, 0.0949, 0.3391], ["H", "2a", 0.1226, 0, 0.8659], ["H", "2a", 0.2107, 0, 0.5108], ["H", "2a", 0.3248, 0, 0.9979], ["B", "2a", 0.2211, 0, 0.0829], ["C", "2a", 0.5404, 0, 0.6062], ["C", "2a", 0.8981, 0, 0.1952], ["C", "4b", 0.0509, 0.4062, 0.2439], ["C", "4b", 0.0661, 0.1515, 0.3908], ["C", "4b", 0.2288, 0.178, 0.127], ["C", "4b", 0.3626, 0.145, 0.6], ["C", "4b", 0.388, 0.4085, 0.8159], ["O", "2a", 0.6011, 0, 0.8005], ["O", "2a", 0.8378, 0, 0.3154], ["O", "4b", 0.1174, 0.3493, 0.2254], ["O", "4b", 0.2368, 0.2236, -0.0105], ["O", "4b", 0.3157, 0.3554, 0.7069], ["O", "4b", 0.4471, 0.1781, 0.7528], ["O", "4b", 0.4788, 0.309, 0.4174]], "relaxed_in": "r²SCAN+rVV10", "starting_structure": "a measured one from the Crystallography Open Database"}, "ground_state": {"method": "r²SCAN+rVV10", "program": "dft", "energy_above_hull_meV_per_atom": 326, "magnetic_order": "none"}, "notes_on_the_results": {"notes": ["By Löwdin's projections, B's p orbital along the axis of Vzz holds 0.96 electrons, and the two across it 0.86 each on average. These counts move charge from anions to cations, so they compare only between sites with like neighbours, and to about 0.03 electron. In our tests an imbalance of under 0.2 electron followed the gradient poorly.", "Where the asymmetry is near 1, Vzz's sign and axis say little.", "The remaining notes are on the crystal's structure and ground state.", "Its volume ends 6% smaller than in the measured structure from which it began. The calculation leaves out thermal and zero-point expansion."]}, "run_times": {"this_property": ["r²SCAN+rVV10 single point with electric field gradients (32 atoms, 96 k-points): 58 s on 16 vCPUs (Intel Xeon).", "r²SCAN+rVV10 single point (32 atoms, 96 k-points): 48 s on 16 vCPUs (Intel Xeon).", "Together these used 28 vCPU-minutes."]}}